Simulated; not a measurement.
{"material": "HfS₂ on GaS", "family": "stacked monolayers of unlike semiconductors", "design": {"first": "GaS", "second": "HfS2"}, "what": "The band offsets of one monolayer on another. The barrier for an electron is the second sheet's conduction edge less the first's, and for a hole the first's valence edge less the second's. Where a sheet's two faces are of different elements, the one named last faces the other sheet. A polar sheet's free structure may be given either way up. No sheet's stability was tested. Structures are Cartesian, in Å.", "method": "Each free sheet is relaxed in r²SCAN+rVV10 within its structure type, after a rough relaxation in PBEsol. Its band edges against the vacuum are HSE06's, with r²SCAN's shift by spin–orbit coupling. A slightly strained common cell, relaxed in r²SCAN+rVV10, adds the dipole that joining makes. It stands for a twisted or incommensurate stack, on which the spacing and binding depend. The sheets' mixing of states and screening of each other are left out, as are excitons, and an alloy is one ordered cell. All is in VASP, without spin polarisation.", "check_against_measurements": {"summary": "No barrier for electrons was scored against a measurement in this family. Five between dichalcogenides of Mo, W or Pt were missed by 0.07 eV on average (Baranowski 2017, Li 2021, Catanzaro 2023, Zhao 2024, Zhang 2025). The one that was found for another sheet, from MoS₂ into BN, is converted from two measurements for holes that disagree (Xing 2020, Huberich 2026), and the calculation is 1.3 eV under their mean. The barrier for holes failed its check, mostly through doubtful measurements that it missed by up to 2.8 eV, as from WSe₂ into SnS₂ (Zribi 2019). It was 0.4 to 0.5 eV too small into BN from three dichalcogenides (Ulstrup 2019, Sushko 2020, Magorrian 2022), and 0.4 too large from MoSe₂ into PbI₂ (Xiao 2020). From WS₂ into GaS it is 0.97 eV, against 0.58 for stoichiometric GaS and 0.92 for a sulphur-poor film (Lu 2021). The least change below is a guess from those misses. No binding energy was checked.", "properties": {"barrier for electrons": {"bar": "unchecked", "least_change_taken_as_resolved": "0.6 eV"}}, "failed": {"barrier for holes": "an error in a change of 1.12 eV, against a bar of 0.35 and 1.07 for predicting no change, mostly through three doubtful measurements among nine"}}, "caution": "Some of these results are doubtful; see the notes after them.", "first": {"name": "GaS", "formula": "GaS", "structure_type": "like GaSe, with pairs of bonded cations", "edges_against_the_facing_vacuum_eV": {"r2SCAN": {"valence": -6.477, "conduction": -3.628}, "HSE06": {"valence": -6.811, "conduction": -3.51}, "HSE06_with_spin_orbit_shift": {"valence": -6.807, "conduction": -3.509}}, "edges_in_this_cell's_zone": ["0.34 Å⁻¹ from Γ", "M"], "gap_eV": 3.297, "least_direct_gap_eV": 3.82, "vacuum_rise_from_far_to_facing_side_eV": 0.0, "before_relaxing": {"symbols": ["S", "Ga", "Ga", "S"], "cell": [[3.4958, 0.0, 0.0], [-1.7479, 3.027452, 0.0], [0.0, 0.0, 18.517846]], "positions": [[0.0, 2.018301, 7.0], [0.0, 0.0, 8.038923], [0.0, 0.0, 10.478923], [0.0, 2.018301, 11.517846]]}, "relaxed": {"symbols": ["S", "Ga", "Ga", "S"], "cell": [[3.574396, 0.0, 0.0], [-1.787198, 3.095518, 0.0], [0.0, 0.0, 18.595889]], "positions": [[-0.0, 2.063679, 7.0], [-0.0, 0.0, 8.078039], [-0.0, 0.0, 10.51785], [-0.0, 2.063679, 11.595889]]}}, "second": {"name": "HfS2", "formula": "HfS2", "structure_type": "octahedra, like CdI₂", "edges_against_the_facing_vacuum_eV": {"r2SCAN": {"valence": -6.692, "conduction": -5.065}, "HSE06": {"valence": -6.999, "conduction": -4.911}, "HSE06_with_spin_orbit_shift": {"valence": -6.925, "conduction": -4.918}}, "edges_in_this_cell's_zone": ["Γ", "M"], "gap_eV": 2.007, "least_direct_gap_eV": 2.883, "vacuum_rise_from_far_to_facing_side_eV": 0.0, "before_relaxing": {"symbols": ["S", "Hf", "S"], "cell": [[3.6465, 0.0, 0.0], [-1.82325, 3.157962, 0.0], [0.0, 0.0, 16.877623]], "positions": [[-0.0, 2.105308, 7.0], [0.0, 0.0, 8.438812], [1.82325, 1.052654, 9.877623]]}, "relaxed": {"symbols": ["S", "Hf", "S"], "cell": [[3.628752, 0.0, 0.0], [-1.814376, 3.142591, 0.0], [0.0, 0.0, 16.875097]], "positions": [[-0.0, 2.095061, 7.0], [-0.0, 0.0, 8.437548], [1.814376, 1.04753, 9.875097]]}}, "alignment": "type II, with electrons in HfS₂ and holes in GaS, 1.96 eV apart", "barriers_from_first_into_second_eV": {"electron": -1.339, "hole": 0.049}, "stack": {"principal_strains": [[0.0076, 0.0076], [-0.0075, -0.0075]], "spacing_A": 3.359, "rigid_binding_meV_per_A2": 13.36, "rise_of_second_sheet_by_the_dipole_eV": 0.069, "before_relaxing": {"symbols": ["S", "Ga", "Ga", "S", "S", "Ga", "Ga", "S", "S", "Ga", "Ga", "S", "S", "Ga", "Ga", "S", "S", "Ga", "Ga", "S", "S", "Ga", "Ga", "S", "S", "Ga", "Ga", "S", "S", "Hf", "S", "S", "Hf", "S", "S", "Hf", "S", "S", "Hf", "S", "S", "Hf", "S", "S", "Hf", "S", "S", "Hf", "S"], "cell": [[9.529141, 0.0, 0.0], [-4.76457, 8.252477, 0.0], [0.0, 0.0, 24.872986]], "positions": [[4.083917, 0.78595, 7.0], [6.125876, 1.178925, 8.078039], [6.125876, 1.178925, 10.51785], [4.083917, 0.78595, 11.595889], [3.403264, 4.322726, 7.0], [5.445224, 4.715701, 8.078039], [5.445224, 4.715701, 10.51785], [3.403264, 4.322726, 11.595889], [0.680653, 1.964875, 7.0], [2.722612, 2.357851, 8.078039], [2.722612, 2.357851, 10.51785], [0.680653, 1.964875, 11.595889], [2.722612, 7.859502, 7.0], [0.0, 0.0, 8.078039], [0.0, 0.0, 10.51785], [2.722612, 7.859502, 11.595889], [-0.0, 5.501651, 7.0], [2.041959, 5.894627, 8.078039], [2.041959, 5.894627, 10.51785], [-0.0, 5.501651, 11.595889], [6.806529, 3.143801, 7.0], [-0.680653, 3.536776, 8.078039], [-0.680653, 3.536776, 10.51785], [6.806529, 3.143801, 11.595889], [-3.403265, 6.680577, 7.0], [-1.361305, 7.073552, 8.078039], [-1.361305, 7.073552, 10.51785], [-3.403265, 6.680577, 11.595889], [2.351959, 5.278676, 17.872986], [1.671306, 7.243552, 16.435438], [0.31, 5.671652, 14.997889], [5.074571, 2.920825, 17.872986], [4.393918, 4.885701, 16.435438], [3.032612, 3.313801, 14.997889], [7.797182, 0.562975, 17.872986], [7.116529, 2.527851, 16.435438], [5.755223, 0.955951, 14.997889], [-1.051305, 4.099751, 17.872986], [-1.731958, 6.064627, 16.435438], [6.435876, 4.492726, 14.997889], [1.671306, 1.7419, 17.872986], [0.990653, 3.706776, 16.435438], [-0.370653, 2.134876, 14.997889], [-0.370652, 7.636527, 17.872986], [3.713265, 1.348925, 16.435438], [-2.412611, 8.029502, 14.997889], [5.755224, 6.457601, 17.872986], [0.31, 0.17, 16.435438], [3.713265, 6.850577, 14.997889]]}, "relaxed": {"symbols": ["S", "Ga", "Ga", "S", "S", "Ga", "Ga", "S", "S", "Ga", "Ga", "S", "S", "Ga", "Ga", "S", "S", "Ga", "Ga", "S", "S", "Ga", "Ga", "S", "S", "Ga", "Ga", "S", "S", "Hf", "S", "S", "Hf", "S", "S", "Hf", "S", "S", "Hf", "S", "S", "Hf", "S", "S", "Hf", "S", "S", "Hf", "S"], "cell": [[9.529141, 0.0, 0.0], [-4.76457, 8.252477, 0.0], [0.0, 0.0, 24.830075]], "positions": [[4.082868, 0.786794, 7.0], [6.12422, 1.176272, 8.068395], [6.121971, 1.176094, 10.507607], [4.081156, 0.786643, 11.576578], [3.40486, 4.323907, 7.001738], [5.448727, 4.715662, 8.068523], [5.451211, 4.715331, 10.50816], [3.406338, 4.329747, 11.566241], [0.679409, 1.966187, 7.004814], [2.72211, 2.360202, 8.068084], [2.724981, 2.360934, 10.5066], [0.687532, 1.964986, 11.565664], [2.722234, 7.857585, 7.003874], [-0.00019, -0.00053, 8.066472], [0.000149, -0.002106, 10.507949], [2.719345, 7.862991, 11.572736], [-0.000435, 5.50176, 7.003738], [2.042708, 5.887926, 8.068033], [2.045024, 5.893897, 10.504072], [-0.003179, 5.499539, 11.552634], [6.806155, 3.142053, 7.000396], [-0.688288, 3.539058, 8.067885], [-0.687062, 3.53298, 10.503838], [6.807888, 3.1366, 11.572704], [-3.401018, 6.681233, 7.004235], [-1.355601, 7.079383, 8.06852], [-1.362394, 7.081055, 10.506311], [-3.40427, 6.678505, 11.577322], [2.35563, 5.27689, 17.828288], [1.673649, 7.245501, 16.3801], [0.311987, 5.673017, 14.945508], [5.07345, 2.920991, 17.825822], [4.393937, 4.88526, 16.375834], [3.027918, 3.308846, 14.927519], [7.798831, 0.561548, 17.828695], [7.115023, 2.527662, 16.377928], [5.75905, 0.95478, 14.921966], [-1.055667, 4.096073, 17.830075], [-1.733678, 6.066016, 16.38096], [6.436267, 4.498091, 14.926265], [1.671888, 1.739274, 17.82824], [0.990662, 3.70503, 16.381962], [-0.376489, 2.135994, 14.931398], [-0.370196, 7.642735, 17.828607], [3.713739, 1.348614, 16.375288], [-2.411998, 8.030483, 14.921923], [5.752806, 6.460343, 17.828392], [0.310638, 0.169845, 16.373932], [3.716659, 6.846118, 14.925615]]}}, "notes_on_the_results": {"warnings": ["One barrier is too near zero for this method to settle the type of alignment."]}, "run_times": ["r²SCAN+rVV10 relaxation of a free sheet in VASP, on 9×9 k-points, 2 runs (3 to 4 atoms): 265 to 364 s each on 16 vCPUs (AMD EPYC, Intel Xeon).", "r²SCAN and HSE06 bands of a free sheet in VASP, on 18×18 k-points, 2 runs (3 to 4 atoms): 206 to 616 s each on 16 vCPUs (AMD EPYC, Intel Xeon).", "r²SCAN bands of a free sheet with spin–orbit coupling in VASP, on 36×36 k-points, 2 runs (3 to 4 atoms): 525 to 1,015 s each on 16 vCPUs (AMD EPYC).", "r²SCAN+rVV10 search for the stack's spacing in VASP, on 3×3 k-points (49 atoms): 3,922 s on 16 vCPUs (AMD EPYC).", "r²SCAN+rVV10 relaxation of the stack in VASP, on 3×3 k-points (49 atoms): 2,590 s on 16 vCPUs (Intel Xeon).", "r²SCAN+rVV10 energy and dipole of the stack in VASP, on 3×3 k-points (49 atoms): 1,436 s on 16 vCPUs (Intel Xeon).", "r²SCAN+rVV10 energy and dipole of the stack's lower sheet in VASP, on 3×3 k-points (28 atoms): 839 s on 16 vCPUs (Intel Xeon).", "r²SCAN+rVV10 energy and dipole of the stack's upper sheet in VASP, on 3×3 k-points (21 atoms): 858 s on 16 vCPUs (AMD EPYC)."]}